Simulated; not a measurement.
{"formula": "C30H22Cl6N6Pd", "space_group": "P-1", "property": "band gap", "method": {"name": "HSE06, without phonons or spin–orbit coupling, but for the values that name the coupling", "program": "dft", "known_error": ""}, "notes": ["Coordinates of k are in the reciprocal axes of the conventional cell."], "structure": {"cell": {"a": 9.086, "b": 9.36, "c": 9.585, "alpha": 78.89, "beta": 84.58, "gamma": 66.21}, "sites": [["Pd", "1a", 0, 0, 0], ["C", "2i", 0.0455, 0.8817, 0.7186], ["C", "2i", 0.0582, 0.3233, 0.6481], ["C", "2i", 0.0681, 0.5746, 0.281], ["C", "2i", 0.0926, 0.6652, 0.1508], ["C", "2i", 0.1058, 0.1728, 0.735], ["C", "2i", 0.1299, 0.7452, 0.6559], ["C", "2i", 0.1565, 0.6873, 0.8935], ["C", "2i", 0.1792, 0.6038, 0.0319], ["C", "2i", 0.2024, 0.6233, 0.7653], ["C", "2i", 0.2509, 0.3188, 0.0139], ["C", "2i", 0.2872, 0.4339, 0.0583], ["C", "2i", 0.3501, 0.1606, 0.0546], ["C", "2i", 0.4248, 0.3843, 0.1381], ["C", "2i", 0.4525, 0.839, 0.3616], ["C", "2i", 0.4822, 0.7766, 0.8288], ["N", "2i", 0.015, 0.1786, 0.8539], ["N", "2i", 0.0619, 0.8487, 0.8596], ["N", "2i", 0.4817, 0.112, 0.1325], ["H", "2i", 0.025, -0.0001, 0.3337], ["H", "2i", 0.114, 0.3518, 0.5484], ["H", "2i", 0.1303, 0.448, 0.3108], ["H", "2i", 0.1343, 0.7392, 0.5441], ["H", "2i", 0.1446, 0.3515, 0.9524], ["H", "2i", 0.201, 0.063, 0.7159], ["H", "2i", 0.2749, 0.501, 0.7579], ["H", "2i", 0.3223, 0.0688, 0.0239], ["H", "2i", 0.3758, 0.8168, 0.7651], ["H", "2i", 0.458, 0.4692, 0.1754], ["H", "2i", 0.466, 0.1173, 0.7058], ["Cl", "2i", 0.3178, 0.9977, 0.4452], ["Cl", "2i", 0.346, 0.7849, 0.2494], ["Cl", "2i", 0.4391, 0.3264, 0.511]], "relaxed_in": "r²SCAN+rVV10", "starting_structure": "a measured one from the Crystallography Open Database"}, "values": {"band_gap_eV": 2.42, "gap_type": "indirect, but nearly direct", "valence_top_at": "zone-boundary point k = (0, 0, 0.5)", "conduction_bottom_at": "zone-boundary point k = (0.5, 0, 0.5)", "least_direct_gap_eV": 2.45, "least_direct_gap_at": "zone-boundary point k = (0, 0, 0.5)", "band_gap_with_spin_orbit_eV": 2.42}, "ground_state": {"method": "r²SCAN+rVV10", "program": "dft", "energy_above_hull_meV_per_atom": 374, "band_gap_eV": 1.94, "magnetic_order": "none"}, "notes_on_the_results": {"notes": ["Spin–orbit coupling doesn't change the gap in r²SCAN on this structure, and so is taken not to change HSE06's."]}, "run_times": {"this_property": ["HSE06 single point with band energies (65 atoms, 12 k-points, bands at 6 k-points): 57 s on 32 vCPUs (Intel Xeon).", "r²SCAN single point, 2 runs (65 atoms): 17 s (18 k-points) and 32 s (60 k-points) on 16 vCPUs (Intel Xeon).", "r²SCAN single point with band energies, 3 runs (65 atoms, 18 k-points): from 22 s (bands at 15 k-points) to 42 s (bands at 70 k-points) on 16 vCPUs (Intel Xeon), summing to 1.7 min.", "r²SCAN+SOC single point with band energies (65 atoms, 18 k-points, with a search for the band edges over many further k-points): 52 s on 16 vCPUs (Intel Xeon).", "Together these used 84 vCPU-minutes.", "Of these, the runs added for a study of the band edges with spin–orbit coupling (methods run: r²SCAN, r²SCAN+SOC) used 54 vCPU-minutes.", "A calculation may also rest on runs that weren't added for it."]}}